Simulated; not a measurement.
{"formula": "Ba3Bi2PuO9", "space_group": "P-3m1", "property": "relaxed structure and formation energy", "method": {"name": "r²SCAN", "program": "dft", "known_error": "On compounds of Pa to Cm in our tests, with or without rVV10, it missed over 50 measured formation enthalpies by 0.07 to 0.08 eV per atom and 147 volumes by 2.2% on average."}, "notes": ["A learned potential took the relaxation's first steps, and DFT finished it. No distortion of lower symmetry was looked for, except any that an order of spins or orbitals brings, so the crystal may be unstable against one.", "The values with spin–orbit coupling rest on a further run, with no atom moved and the spins started along c. All the others leave it out. With Pa to Cm we haven't tested the coupling's effect on the formation energy against measurement, and it can differ much between functionals and between programs.", "The hull is built from a list of measured and predicted phases of these elements, in the same method. Most of those were relaxed by a learned potential and then loosely by DFT, which in a few left the potential's cell as it was.", "In our tests the cohesive energies of Th to Cm missed by up to 1 eV per atom.", "Without spin–orbit coupling, which lowers free atoms of Tl, Pb, Bi and Po, the cohesive energy is too high.", "The density takes Pu's mass number as 244.", "A label such as Ba1 counts that element's sites, in the structure's order.", "Our list of phases has no other structure of this formula, so none was compared.", "A partly filled 5f shell has several states in r²SCAN, and a calculation can end in one that is up to 0.1 eV per atom above the lowest, with another gap and another ranking of the magnetic orders.", "The moments on plutonium are the spins alone, without the orbital moment, which opposes the spin and is usually as large or larger. The real moments on plutonium, and their order, may be quite different, or they may vanish.", "Plutonium has no stable isotope, so this crystal is radioactive.", "Its gap is called direct or indirect in the zone of the magnetic cell, which is twice as large as the crystal's primitive cell and folds its bands. r²SCAN puts the filled 5f levels of plutonium too high and the empty ones too low, so the real gap may be much wider than r²SCAN's, as it was by 1.5 to 2 eV in our tests of three dioxides.", "Its two gaps alone don't show whether spin–orbit coupling has inverted the bands.", "r²SCAN can choose the wrong magnetic order, or give one to a crystal that really has none."], "values": {"formation_energy_eV_per_atom": -2.42, "energy_above_hull_meV_per_atom": 56, "cohesive_energy_eV_per_atom": 5.05, "band_gap_eV": 0.2, "gap_is_direct": false, "least_direct_gap_eV": 0.23, "density_g_per_cm3": 7.78, "volume_Å3_per_atom": 17.32, "magnetic_order": "antiferromagnetic", "kind_of_order_is_decided_in_this_method": true, "net_moment_μB_per_formula_unit": 0.0, "formation_energy_with_spin_orbit_eV_per_atom": -2.385, "band_gap_with_spin_orbit_eV": 0.18, "dimensions_of_bonding": 3, "is_polar": false, "nearest_neighbours_Å": {"Pu–O": 2.07, "Bi–O": 2.21, "Ba–O": 3.03}, "neighbours": {"Ba1": "12 O (6 at 3.09 and 6 at 3.13 Å) [BaO₁₂ cuboctahedron]", "Ba2": "12 O (3 at 3.03, 6 at 3.14 and 3 at 3.26 Å) [BaO₁₂ cuboctahedron]", "Bi": "6 O (3 at 2.21 and 3 at 2.36 Å) [BiO₆ octahedron]", "Pu": "6 O at 2.07 Å [PuO₆ octahedron]", "O1": "2 Bi at 2.21 Å (180° apart) and 4 Ba (2 at 3.03 and 2 at 3.13 Å)", "O2": "1 Pu at 2.07 Å, 1 Bi at 2.36 Å and 4 Ba (1 at 3.09, 2 at 3.14 and 1 at 3.26 Å)"}, "shortest_distances_of_other_pairs_Å": {"Ba–Bi": 3.7, "Ba–Pu": 3.82}, "lowest_mixture_of_other_formulas": [{"formula": "Ba2PuO5", "space_group": "C2/c", "share_of_atoms": 0.533, "formation_energy_eV_per_atom": -3.04, "structure_is_from": "Alexandria"}, {"formula": "BaBi2O4", "space_group": "C2/m", "share_of_atoms": 0.467, "formation_energy_eV_per_atom": -1.831, "structure_is_by_analogy": true}], "energy_above_that_mixture_meV_per_atom": 56}, "structure": {"cell": {"a": 6.265, "c": 7.643}, "sites": [["Ba", "1a", 0, 0, 0], ["Ba", "2d", "1/3", "2/3", 0.3183], ["Bi", "2d", "1/3", "2/3", 0.8337], ["Pu", "1b", 0, 0, 0.5], ["O", "3e", 0.5, 0, 0], ["O", "6i", 0.154, 0.846, 0.6601]], "relaxed_in": "r²SCAN", "before_relaxation": {"source": "a calculated one from the Alexandria database", "space_group": "P-3m1", "cell": {"a": 6.336, "c": 7.71}, "sites": [["Ba", "1a", 0, 0, 0], ["Ba", "2d", "1/3", "2/3", 0.3168], ["Bi", "2d", "1/3", "2/3", 0.8325], ["Pu", "1b", 0, 0, 0.5], ["O", "3e", 0.5, 0, 0], ["O", "6i", 0.1534, 0.8466, 0.6576]]}}, "notes_on_the_results": {"notes": ["Through its 12 O, Ba1 shares faces with 6 Ba, 6 Bi and 2 Pu, and corners with 12 Ba. Through its 12 O, Ba2 shares faces with 6 Ba, 5 Bi and 3 Pu, and corners with 12 Ba. Through its 6 O, Bi shares faces with 8 Ba, and corners with 3 Bi (Bi–O–Bi 180°) and 3 Pu. Through its 6 O, Pu shares faces with 8 Ba, and corners with 6 Bi.", "The formation energy is relative to bcc Ba, rhombohedral Bi, distorted δ-Pu (not its usual form, antiferromagnetic in r²SCAN, unlike the real metal) and O₂ molecules."]}, "run_times": {"relaxation_and_ground_state": ["The learned potential PET-OMat, first guess at the structure, which DFT may not use (15 atoms): 8 s on 4 vCPUs (AMD EPYC).", "r²SCAN single point, 5 runs (15 atoms): from 18 s (100 k-points, light settings) to 85 s (144 k-points, spin-polarised) on 4 vCPUs (Intel Xeon), summing to 4.0 min.", "r²SCAN single point, 10 runs (spin-polarised): from 20 s (30 atoms, 50 k-points, light settings) to 6.0 min (30 atoms, 72 k-points, light settings) on 16 vCPUs (Intel Xeon), summing to 19 min.", "r²SCAN relaxation, 2 runs (spin-polarised, 6 steps): 57 s (15 atoms, 100 k-points) and 4.6 min (30 atoms, 36 k-points) on 16 vCPUs (Intel Xeon).", "r²SCAN single point with band energies, 3 runs (30 atoms, spin-polarised): from 43 s (24 k-points, bands at 11 k-points) to 2.5 min (72 k-points, bands at 92 k-points) on 16 vCPUs (Intel Xeon), summing to 4.8 min.", "r²SCAN+SOC single point with band energies, 2 runs (30 atoms, 24 k-points): 16 min (bands at 11 k-points) and 53 min (with a search for the band edges over many further k-points) on 16 vCPUs (Intel Xeon).", "Together these used 27 vCPU-hours."]}}